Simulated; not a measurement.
{"formula": "CuGeAsS", "space_group": "R3m", "property": "surface energy and work function", "of": {"face": "(0 0 0 1)", "terminations": ["Cu, with S at 0.58 Å beneath it as cut", "As, with Ge at 1.07 Å beneath it as cut"]}, "method": {"name": "r²SCAN on a slab", "program": "dft", "known_error": "In our r²SCAN tests, work functions were 0.2 eV too low on average and up to 0.7 (37 faces of 16 crystals), and five elements' mean surface energies within 21% of measurement; compounds' are untested."}, "notes": ["The surface stress is rough: in our test on one face of a metal, it went from 0.8 to 1.9 N/m with the mesh and the thickness.", "The cut breaks 7.8 Cu–As (2.39 Å) bonds per nm², for the two new faces together.", "The slab's two sides differ, so its energy and stress are their means, and any pair of numbers is in the order of the terminations.", "The slab is bare and stoichiometric. A learned potential (PET-OMat) chose its cut and starting positions, from which r²SCAN relaxed it, with its middle held. A reconstruction may have been missed, and no other thickness was tried.", "The remaining notes are on the crystal's structure and ground state.", "r²SCAN puts Cu's and Ag's filled d levels too high, so such a compound's gap is typically 0.6 to 1.1 eV too narrow, and can close."], "caution": "Some of these results are doubtful; see the notes after them.", "structure": {"cell": {"a": 3.843, "c": 18.811}, "sites": [["Cu", "3a", 0, 0, 0], ["Ge", "3a", 0, 0, 0.4823], ["As", "3a", 0, 0, 0.8728], ["S", "3a", 0, 0, 0.3642]], "relaxed_in": "r²SCAN", "starting_structure": "a calculated one from the Alexandria database", "slab": {"atoms": 8, "thickness_A": 12.5, "surface_cell": {"a": 3.84, "b": 3.84, "gamma": 120.0}}}, "values": {"mean_surface_energy_J_per_m2": 0.33, "work_function_eV": [3.7, 4.73], "mean_tensile_surface_stress_averaged_over_directions_N_per_m": 0.2, "outer_atoms_move_out_from_slab_middle_A": [{"Cu": -0.42}, {"As": 0.03}]}, "ground_state": {"method": "r²SCAN", "program": "dft", "energy_above_hull_meV_per_atom": 0, "magnetic_order": "none"}, "notes_on_the_results": {"notes": ["The atoms of so soft a crystal can stay where the learned potential left them, with forces under the limit, so the outer atoms' moves are unsure."]}, "run_times": {"this_property": ["The learned potential PET-OMat, first guess at the structure, which DFT may not use (4 atoms): 10 s on 4 vCPUs (AMD EPYC).", "The learned potential PET-OMat, screening and relaxations of candidate slabs, 3 runs (at most 112 atoms): from 50 s (1 face) to 83 s (12 faces) on 16 vCPUs, summing to 3.1 min.", "r²SCAN relaxation in a fixed cell (8 atoms, 100 k-points, cell with vacuum, 5 steps): 22 s on 4 vCPUs (AMD EPYC).", "r²SCAN relaxation in a fixed cell, 4 runs (cell with vacuum): from 45 s (20 atoms, 60 k-points, 5 steps) to 4.8 min (40 atoms, 30 k-points, 8 steps) on 16 vCPUs (AMD EPYC), summing to 11 min.", "r²SCAN single point, 4 runs: from 33 s (8 atoms, 225 k-points, cell with vacuum) to 2.9 min (4 atoms, 2,835 k-points) on 4 vCPUs, summing to 7.0 min.", "r²SCAN single point, 5 runs: from 43 s (20 atoms, 135 k-points, cell with vacuum) to 2.4 min (40 atoms, 72 k-points, cell with vacuum) on 16 vCPUs (AMD EPYC), summing to 6.9 min.", "Together these used 6.0 vCPU-hours.", "These runs were for 5 cuts of its faces together."]}}